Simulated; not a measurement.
{"formula": "Y2O3", "space_group": "C2/m", "property": "Raman spectrum", "method": {"name": "harmonic modes at Γ, from force constants, Born charges and Raman tensors by perturbation theory in r²SCAN, with Placzek's formula for a powder's areas at 532 nm and 300 K, off resonance", "program": "The DFT code, with our own scripts for the modes, their symmetries and their areas", "known_error": "In our tests on 40 insulators, half of 110 measured Raman lines were met within 1.4%, and nine in ten within 7%; the line of largest area was the one that is measured strongest in 8 of 10 crystals (whose spectra we took from memory), and no efficiency was set against a measured one."}, "notes": ["Strongest means of largest area. Widths aren't calculated, and a narrow line may stand taller.", "Only a few kinds of bond are examined in naming a mode's motion, so it may also stretch others.", "The remaining notes are on the crystal's structure and ground state.", "A real form can lie above another if it is made at high pressure or temperature. DFT can also misrank two forms, as r²SCAN puts rutile above anatase, and hcp Co above bcc.", "The gap in r²SCAN is typically 20 to 30% too narrow, by our tests."], "caution": "Some of these results are doubtful; see the notes after them.", "values": {"lines_allowed_by_symmetry": 21, "strongest_line_cm-1": 148, "strongest_line_percent_of_area": 10, "strongest_line_efficiency_1e-9_per_cm_per_sr": 31, "total_efficiency_1e-9_per_cm_per_sr": 310, "lines": [{"frequency_cm-1": 92, "symmetry": "Bg", "area_percent_of_strongest": 38, "kinetic_energy_and_motion": "Y 88%"}, {"frequency_cm-1": 115, "symmetry": "Ag", "area_percent_of_strongest": 41, "kinetic_energy_and_motion": "Y 92%"}, {"frequency_cm-1": 131, "symmetry": "Bg", "area_percent_of_strongest": 65, "kinetic_energy_and_motion": "Y 95%"}, {"frequency_cm-1": 148, "symmetry": "Ag", "area_percent_of_strongest": 100, "kinetic_energy_and_motion": "Y 89%"}, {"frequency_cm-1": 155, "symmetry": "Bg", "area_percent_of_strongest": 4, "kinetic_energy_and_motion": "Y 96%"}, {"frequency_cm-1": 163, "symmetry": "Ag", "area_percent_of_strongest": 12, "kinetic_energy_and_motion": "Y 82%, O 18%"}, {"frequency_cm-1": 198, "symmetry": "Ag", "area_percent_of_strongest": 17, "kinetic_energy_and_motion": "Y 63%, O 37%"}, {"frequency_cm-1": 226, "symmetry": "Ag", "area_percent_of_strongest": 42, "kinetic_energy_and_motion": "Y 76%, O 24%"}, {"frequency_cm-1": 280, "symmetry": "Ag", "area_percent_of_strongest": 63, "kinetic_energy_and_motion": "O 68%, Y 32%; stretches Y–O"}, {"frequency_cm-1": 289, "symmetry": "Ag", "area_percent_of_strongest": 13, "kinetic_energy_and_motion": "Y 84%, O 16%"}, {"frequency_cm-1": 303, "symmetry": "Ag", "area_percent_of_strongest": 70, "kinetic_energy_and_motion": "Y 50%, O 50%"}, {"frequency_cm-1": 305, "symmetry": "Bg", "area_percent_of_strongest": 58, "kinetic_energy_and_motion": "O 94%; stretches Y–O"}, {"frequency_cm-1": 396, "symmetry": "Ag", "area_percent_of_strongest": 66, "kinetic_energy_and_motion": "O 92%"}, {"frequency_cm-1": 401, "symmetry": "Bg", "area_percent_of_strongest": 31, "kinetic_energy_and_motion": "O 94%; stretches Y–O"}, {"frequency_cm-1": 428, "symmetry": "Bg", "area_percent_of_strongest": 82, "kinetic_energy_and_motion": "O 94%; stretches Y–O"}, {"frequency_cm-1": 432, "symmetry": "Ag", "area_percent_of_strongest": 54, "kinetic_energy_and_motion": "O 97%; stretches Y–O"}, {"frequency_cm-1": 440, "symmetry": "Bg", "area_percent_of_strongest": 55, "kinetic_energy_and_motion": "O 97%; stretches Y–O"}, {"frequency_cm-1": 470, "symmetry": "Ag", "area_percent_of_strongest": 96, "kinetic_energy_and_motion": "O 91%"}, {"frequency_cm-1": 501, "symmetry": "Ag", "area_percent_of_strongest": 65, "kinetic_energy_and_motion": "O 97%; stretches Y–O"}, {"frequency_cm-1": 604, "symmetry": "Ag", "area_percent_of_strongest": 10, "kinetic_energy_and_motion": "O 91%; stretches Y–O"}, {"frequency_cm-1": 612, "symmetry": "Ag", "area_percent_of_strongest": 31, "kinetic_energy_and_motion": "O 98%; stretches Y–O"}], "optical_modes_by_where_symmetry_allows_them": {"Raman": "14Ag + 7Bg", "infrared": "7Au + 14Bu"}, "mean_electronic_permittivity": 4.03}, "measured": ["Measured on Y2O3 (Ia-3): electronic permittivity 3.64.", "Measured on Y2O3 (Ia-3): electronic permittivity 3.7 (from n squared).", "Measured on Y2O3 (Ia-3): electronic permittivity 3.72 (square of refractive index)."], "structure": {"cell": {"a": 13.947, "b": 3.489, "c": 8.613, "beta": 100.2}, "sites": [["Y", "4i", 0.1353, 0, 0.4875], ["Y", "4i", 0.1906, 0, 0.137], ["Y", "4i", 0.4671, 0, 0.1866], ["O", "2a", 0, 0, 0], ["O", "4i", 0.0291, 0, 0.6569], ["O", "4i", 0.2934, 0, 0.3767], ["O", "4i", 0.3254, 0, 0.0302], ["O", "4i", 0.3724, 0, 0.7177]], "relaxed_in": "r²SCAN", "starting_structure": "a calculated one from the Materials Project"}, "ground_state": {"method": "r²SCAN", "program": "dft", "energy_above_hull_meV_per_atom": 34, "magnetic_order": "none"}, "notes_on_the_results": {"notes": ["The line at 470 cm⁻¹ is 96% as strong as the strongest, so a small error could make them change places.", "In the vibration at 148 cm⁻¹, with the largest move of an atom taken as 0.1 Å, the first-order changes of length include −0.04 to +0.08 Å for Y–O (2.19 to 2.55 Å long, and changing most at 2.55).", "For the three strongest lines, the sites with at least 15% of the kinetic energy are: Y3 (53%) and Y1 (22%) in the Ag line at 148 cm⁻¹; O5 (42%), O3 (23%) and O2 (19%) in the Ag line at 470 cm⁻¹; O2 (63%) and O3 (30%) in the Bg line at 428 cm⁻¹. An element's sites are numbered in the structure's order.", "A separate calculation of its harmonic spectrum, by frozen waves, found no imaginary mode at its own wavevectors.", "The remaining notes are on the crystal's structure and ground state.", "The crystal lies 34 meV per atom above another structure of this formula, a measured one (COD 1513300) in space group Ia-3."]}, "run_times": {"this_property": ["r²SCAN DFPT Γ-point phonons, permittivity and Born charges with their ground state (15 atoms, 60 k-points, further k-points of its own for the field's response): 31 s on 16 vCPUs (Intel Xeon).", "r²SCAN DFPT Raman tensors and χ⁽²⁾ with their ground state (15 atoms, 50 k-points, 108-point k-mesh for the density and further k-points of its own for the field's response): 68 s on 16 vCPUs (AMD EPYC).", "Together these used 26 vCPU-minutes."]}}